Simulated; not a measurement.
{"formula": "Ba2Sr3Au4", "space_group": "P2_1/c", "property": "plasma frequency and Fermi velocity", "method": {"name": "r²SCAN", "program": "The DFT code and BoltzTraP2 26.3.1", "known_error": "In our tests on 28 metals, its plasma frequencies missed the measured ones by 13% in the median and were mostly too high, most of all in the magnets Fe and FeSn, at 1.7 and 2.6 times the measured."}, "notes": ["BoltzTraP2 interpolated the bands from 747 irreducible k-points. The sums over the Fermi surface are at 300 K, without spin–orbit coupling. The plasma frequency is Drude's, unscreened. All electrons are taken to have one mean free path λ, which isn't calculated. Correlations that make electrons heavier are left out."], "structure": {"cell": {"a": 8.542, "b": 8.539, "c": 8.536, "beta": 108.18}, "sites": [["Ba", "4e", 0.3007, 0.1772, 0.4189], ["Sr", "2a", 0, 0, 0], ["Sr", "4e", 0.2564, 0.6694, 0.2493], ["Au", "4e", 0.0019, 0.1239, 0.6228], ["Au", "4e", 0.4106, 0.5326, 0.6237]], "relaxed_in": "r²SCAN", "starting_structure": "a calculated one from the Alexandria database"}, "values": {"plasma_frequency_eV": 2.04, "rms_fermi_velocity_1e5_m_per_s": 2.97, "resistivity_times_mean_free_path_1e-16_ohm_m2": 37.4, "lowest_plasma_frequency_eV": 1.87, "highest_plasma_frequency_eV": 2.16, "resistivity_times_mean_free_path_along_best_axis_1e-16_ohm_m2": 34.0, "resistivity_times_mean_free_path_along_worst_axis_1e-16_ohm_m2": 43.2}, "ground_state": {"method": "r²SCAN", "program": "dft", "energy_above_hull_meV_per_atom": 0, "magnetic_order": "none"}, "notes_on_the_results": {"notes": ["The plasma frequency is 2.16 eV along b, 2.08 at 4° from the normal to the bc plane and 1.87 at 4° from c, with a root mean square of 2.04. On their own k-mesh, these sums have 0.59 states per eV and atom at the Fermi level.", "The resistivity times λ is 34.0 × 10⁻¹⁶ Ω m² along b, 36.2 at 7° from the normal to the bc plane and 43.2 at 7° from c, with a harmonic mean of 37.4."]}, "run_times": {"this_property": ["r²SCAN single point with band energies, 7 runs (18 atoms, 90 k-points): from 25 s (bands at 48 k-points) to 78 s (bands at 747 k-points) on 16 vCPUs (AMD EPYC), summing to 6.3 min.", "BoltzTraP2, band interpolation and Boltzmann transport, 4 runs (18 atoms): from 3 s (8 bands, 48 irreducible k-points) to 5 s (9 bands, 747 irreducible k-points) on 4 vCPUs (AMD EPYC), summing to 14 s.", "Together these used 1.7 vCPU-hours."]}}